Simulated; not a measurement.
{"formula": "CuMg2(AsO4)2", "space_group": "P-1", "property": "band gap and magnetic moments under pressure", "method": {"name": "r²SCAN, from cells of slightly less and more volume with the shape and atoms relaxed, at 0 K", "program": "dft", "known_error": "In our tests of r²SCAN on nine mostly stiff crystals without moments, the gap's dE/d ln V was on average 1.0 eV from the measured one and its dE/dP 7 meV per GPa, though a soft crystal's error per GPa can be many times that, and those tests say nothing of a magnet's slopes."}, "notes": ["The remaining notes are on the crystal's structure and ground state.", "r²SCAN can choose the wrong magnetic order, or give one to a crystal that really has none."], "caution": "Some of these results are doubtful; see the notes after them.", "structure": {"cell": {"a": 5.06, "b": 5.334, "c": 6.621, "alpha": 69.42, "beta": 87.14, "gamma": 68.8}, "sites": [["Cu", "1a", 0, 0, 0], ["Mg", "2i", 0.2729, 0.232, 0.3127], ["As", "2i", 0.3658, 0.3594, 0.7744], ["O", "2i", 0.1359, 0.6929, 0.6535], ["O", "2i", 0.2358, 0.2054, 0.0102], ["O", "2i", 0.3138, 0.6296, 0.1664], ["O", "2i", 0.4073, 0.1576, 0.6198]], "relaxed_in": "r²SCAN", "starting_structure": "a calculated one from the Open Quantum Materials Database"}, "values": {"gap_slope_with_pressure_meV_per_GPa": 9.9, "gap_slope_with_log_volume_eV": -0.69, "least_direct_gap_slope_with_log_volume_eV": -0.82, "log_moment_slope_with_log_volume": 0.06, "hydrostatic_bulk_modulus_GPa": 70.3}, "ground_state": {"method": "r²SCAN", "program": "dft", "energy_above_hull_meV_per_atom": 0, "band_gap_eV": 1.94, "magnetic_order": "antiferromagnetic"}, "notes_on_the_results": {"notes": ["With 2% less and more volume (steps of 0.02 in ln V), and the shape and atoms relaxed, in the same magnetic order, the pressure changes by +1.41 and −1.40 GPa, which is a bulk modulus of 70.3 GPa. Each 1% of volume changes a by 0.16%, b by 0.44% and c by 0.30%, and the angles too.", "The r²SCAN gap changes by +13 meV when squeezed and by −15 meV when stretched, so dE/d ln V is −0.69 eV and dE/dP is 9.9 meV per GPa.", "The least direct gap changes by +16 meV when squeezed and by −17 meV when stretched, so its dE/d ln V is −0.82 eV and its dE/dP is 11.6 meV per GPa.", "The integral of the spin density's size, which is 0.09 μB per atom, changes by −0.12% when squeezed and by +0.12% when stretched, so d ln m/d ln V is 0.06.", "A slope of under 1 eV in the volume is within the method's error, so even its sign is unsure.", "The remaining notes are on the crystal's structure and ground state.", "Without a U, the gap in r²SCAN of a compound with moments on an open d shell can be several times too narrow."]}, "run_times": {"this_property": ["r²SCAN relaxation in a fixed cell, 11 runs (26 atoms, 144 k-points, spin-polarised): from 46 s (2 steps) to 1.9 min (5 steps) on 16 vCPUs (AMD EPYC), summing to 14 min.", "r²SCAN single point with band energies, 3 runs (26 atoms, 144 k-points, bands at 82 k-points, spin-polarised): 35 to 42 s each on 16 vCPUs (AMD EPYC), summing to 1.9 min.", "Together these used 4.3 vCPU-hours."]}}